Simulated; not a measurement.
{"formula": "LaPtAsO", "space_group": "P4/nmm", "property": "band gap", "method": {"name": "HSE06, without phonons or spin–orbit coupling, but for the values that name the coupling", "program": "dft", "known_error": "In our tests HSE06 closed several narrow gaps, of up to 0.3 eV, and an optical one of 0.75 eV. A zero can also be false where the real crystal has a lower symmetry."}, "notes": ["The calculation keeps the crystal's symmetry, so it could miss a gap that needs orbitals or charges to order, or atoms to pair."], "values": {"band_gap_eV": 0.0, "band_gap_with_spin_orbit_eV": 0.0}, "structure": {"origin_choice": 2, "cell": {"a": 4.28, "c": 8.204}, "sites": [["La", "2c", 0.25, 0.25, 0.3629], ["Pt", "2a", 0.75, 0.25, 0], ["As", "2c", 0.25, 0.25, 0.8434], ["O", "2b", 0.75, 0.25, 0.5]], "relaxed_in": "r²SCAN", "starting_structure": "a calculated one from the Alexandria database"}, "ground_state": {"method": "r²SCAN", "program": "dft", "energy_above_hull_meV_per_atom": 46, "band_gap_eV": 0.0, "band_gap_with_spin_orbit_eV": 0.0, "magnetic_order": "none"}, "notes_on_the_results": {"notes": ["When HSE06 is made self-consistent with spin–orbit coupling, there is still no gap."]}, "run_times": {"this_property": ["HSE06 single point with band energies (8 atoms, 128 k-points, bands at 7 k-points): 34 s on 16 vCPUs (AMD EPYC).", "HSE06 single point (8 atoms, 128 k-points): 18 s on 16 vCPUs (AMD EPYC).", "r²SCAN+SOC single point with band energies (8 atoms, 192 k-points, with a search for the band edges over many further k-points): 13 s on 16 vCPUs (AMD EPYC).", "HSE06+SOC single point with band energies (8 atoms, 128 k-points, bands at 3 k-points): 3.4 min on 16 vCPUs (AMD EPYC).", "Together these used 71 vCPU-minutes."]}}